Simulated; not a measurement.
{"material": "amorphous Tb₀.₈La₀.₂O₁.₅ on GaN", "family": "amorphous insulators on GaN and silicon carbide", "design": {"channel": "GaN", "host": "Tb", "guest": "La", "share": 0.2, "nitrogen": 0}, "what": "one periodic stack of amorphous Tb₀.₈La₀.₂O₁.₅ and GaN(0001), with two interfaces", "formula": "Ga120La8Tb32H18N120O69", "method": "Quenched from the melt with the learned potential PET-MAD, and partly relaxed in r²SCAN (our DFT code) with the channel's inner planes held. The barriers use this stack's line-up, HSE06 edges for the channel, and dielectric-dependent PBE0 edges for the vibrating glass. The channel is two mirrored halves, whose backs are capped with hydrogen and face each other across a gap.", "check_against_measurements": {"summary": "Barriers for holes were compared with 18 photoemission values from three groups, mostly of simple oxides on GaN. A change of insulator within one group's values was 0.63 eV off, against 1.03 eV for predicting no change, but among the metal oxides alone it was hardly better than predicting no change. Barriers for electrons failed the same check (1.6 eV off, no better than no change), and oxynitrides, the interface's own dipole and the other properties are unchecked.", "properties": {"barrier for holes": {"bar": "missed, with an error in a change of 0.63 eV, where 0.5 was allowed and predicting no change gives 1.03", "least_change_taken_as_resolved": "0.65 eV"}}, "failed": {"barrier for electrons": "an error in a change of 1.63 eV, against a bar of 0.50 and 1.60 for predicting no change"}}, "known_limit": "Against 12 measured cases on GaN and SiC, ten of this method's conduction edges were within about 0.8 eV, as often high as low. MgO's was about 3 eV too low, and that of an oxide of Al and Ti 1.5 eV too high. So a change in the barrier for electrons between insulators was no better than predicting none. Where our DFT code holds a lanthanide's 4f shell in the core, it uses pslibrary's PAW files with an added f projector. That projector was set by agreement with VASP, so a repeat in VASP isn't wholly independent.", "caveats": ["The learned potential treated Tb as Y. DFT has Tb with its 4f shell in the core, so the edges leave out any 4f levels.", "By our own rule, a cell is partly crystallised if its cations' strongest Bragg peak is over half a perfect crystal's. Glassy ones have 0.15 to 0.4 of it, and some lie between.", "The hybrid's gaps of these glasses can miss those of real films by about 2 eV either way. Silica's is 9.9 eV against a measured 8.9 (Afanas'ev and Stesmans, 2000), and MgO's barriers on GaN are 2.3 eV for holes and 0.1 for electrons, against a measured 1.2 and 2.8 (Supardan and colleagues, 2019)."], "quench_ps": 13.8, "partly_crystallised": false, "strongest_bragg_peak_of_the_cations": 0.274, "barriers_ev": {"electrons": 1.325, "holes": 0.851}, "r2scan_gap_at_one_k_point_ev": 2.054, "largest_force_left_ev_angstrom": 0.026, "structure_from_learned_potential": {"lattice_angstrom": [[9.567, 5.524, 0.0], [-9.567, 5.524, 0.0], [0.0, 0.0, 46.149]], "sites_fractional": [["Ga", 0.0036, 0.4995, 0.609], ["Ga", 0.1686, 0.835, 0.6089], ["Ga", 0.0013, 0.0005, 0.6096], ["Ga", 0.1658, 0.3315, 0.6083], ["Ga", 0.3341, 0.6638, 0.6077], ["Ga", 0.338, 0.1754, 0.6092], ["Ga", 0.5042, 0.5006, 0.5984], ["Ga", 0.6716, 0.8342, 0.6058], ["Ga", 0.4992, 0.9957, 0.6111], ["Ga", 0.6695, 0.3307, 0.6084], ["Ga", 0.8365, 0.6683, 0.6096], ["Ga", 0.8324, 0.1656, 0.6073], ["N", 0.1692, 0.6679, 0.5943], ["N", 0.3365, 0.0047, 0.5959], ["N", 0.1674, 0.1659, 0.5945], ["N", 0.334, 0.497, 0.5934], ["N", 0.5008, 0.8315, 0.5942], ["N", 0.5053, 0.3339, 0.593], ["N", 0.6721, 0.6662, 0.5925], ["N", 0.8377, 0.0012, 0.5935], ["N", 0.6632, 0.1618, 0.5943], ["N", 0.836, 0.5012, 0.595], ["N", 0.0011, 0.8341, 0.595], ["N", 0.0015, 0.3338, 0.594], ["Ga", 0.1663, 0.6669, 0.5521], ["Ga", 0.3342, 0.0004, 0.5529], ["Ga", 0.1664, 0.166, 0.5522], ["Ga", 0.331, 0.4995, 0.5506], ["Ga", 0.4998, 0.8339, 0.552], ["Ga", 0.5005, 0.3306, 0.5505], ["Ga", 0.6699, 0.6687, 0.5502], ["Ga", 0.8351, 0.0011, 0.5516], ["Ga", 0.6656, 0.1652, 0.5522], ["Ga", 0.8339, 0.5004, 0.5525], ["Ga", 0.0005, 0.8338, 0.5524], ["Ga", 0.9999, 0.3336, 0.5519], ["N", 0.0, 0.5, 0.5378], ["N", 0.1667, 0.8333, 0.5378], ["N", 0.0, 0.0, 0.5378], ["N", 0.1667, 0.3333, 0.5378], ["N", 0.3333, 0.6667, 0.5378], ["N", 0.3333, 0.1667, 0.5378], ["N", 0.5, 0.5, 0.5378], ["N", 0.6667, 0.8333, 0.5378], ["N", 0.5, 0.0, 0.5378], ["N", 0.6667, 0.3333, 0.5378], ["N", 0.8333, 0.6667, 0.5378], ["N", 0.8333, 0.1667, 0.5378], ["Ga", 0.0, 0.5, 0.4954], ["Ga", 0.1667, 0.8333, 0.4954], ["Ga", 0.0, 0.0, 0.4954], ["Ga", 0.1667, 0.3333, 0.4954], ["Ga", 0.3333, 0.6667, 0.4954], ["Ga", 0.3333, 0.1667, 0.4954], ["Ga", 0.5, 0.5, 0.4954], ["Ga", 0.6667, 0.8333, 0.4954], ["Ga", 0.5, 0.0, 0.4954], ["Ga", 0.6667, 0.3333, 0.4954], ["Ga", 0.8333, 0.6667, 0.4954], ["Ga", 0.8333, 0.1667, 0.4954], ["N", 0.1667, 0.6667, 0.4816], ["N", 0.3333, 1.0, 0.4816], ["N", 0.1667, 0.1667, 0.4816], ["N", 0.3333, 0.5, 0.4816], ["N", 0.5, 0.8333, 0.4816], ["N", 0.5, 0.3333, 0.4816], ["N", 0.6667, 0.6667, 0.4816], ["N", 0.8333, 1.0, 0.4816], ["N", 0.6667, 0.1667, 0.4816], ["N", 0.8333, 0.5, 0.4816], ["N", 0.0, 0.8333, 0.4816], ["N", 1.0, 0.3333, 0.4816], ["Ga", 0.1667, 0.6667, 0.4391], ["Ga", 0.3333, 1.0, 0.4391], ["Ga", 0.1667, 0.1667, 0.4391], ["Ga", 0.3333, 0.5, 0.4391], ["Ga", 0.5, 0.8333, 0.4391], ["Ga", 0.5, 0.3333, 0.4391], ["Ga", 0.6667, 0.6667, 0.4391], ["Ga", 0.8333, 1.0, 0.4391], ["Ga", 0.6667, 0.1667, 0.4391], ["Ga", 0.8333, 0.5, 0.4391], ["Ga", 0.0, 0.8333, 0.4391], ["Ga", 1.0, 0.3333, 0.4391], ["N", 0.0, 0.5, 0.4253], ["N", 0.1667, 0.8333, 0.4253], ["N", 0.0, 0.0, 0.4253], ["N", 0.1667, 0.3333, 0.4253], ["N", 0.3333, 0.6667, 0.4253], ["N", 0.3333, 0.1667, 0.4253], ["N", 0.5, 0.5, 0.4253], ["N", 0.6667, 0.8333, 0.4253], ["N", 0.5, 0.0, 0.4253], ["N", 0.6667, 0.3333, 0.4253], ["N", 0.8333, 0.6667, 0.4253], ["N", 0.8333, 0.1667, 0.4253], ["Ga", 0.0, 0.5, 0.3829], ["Ga", 0.1667, 0.8333, 0.3829], ["Ga", 0.0, 0.0, 0.3829], ["Ga", 0.1667, 0.3333, 0.3829], ["Ga", 0.3333, 0.6667, 0.3829], ["Ga", 0.3333, 0.1667, 0.3829], ["Ga", 0.5, 0.5, 0.3829], ["Ga", 0.6667, 0.8333, 0.3829], ["Ga", 0.5, 0.0, 0.3829], ["Ga", 0.6667, 0.3333, 0.3829], ["Ga", 0.8333, 0.6667, 0.3829], ["Ga", 0.8333, 0.1667, 0.3829], ["N", 0.1667, 0.6667, 0.369], ["N", 0.3333, 1.0, 0.369], ["N", 0.1667, 0.1667, 0.369], ["N", 0.3333, 0.5, 0.369], ["N", 0.5, 0.8333, 0.369], ["N", 0.5, 0.3333, 0.369], ["N", 0.6667, 0.6667, 0.369], ["N", 0.8333, 1.0, 0.369], ["N", 0.6667, 0.1667, 0.369], ["N", 0.8333, 0.5, 0.369], ["N", 0.0, 0.8333, 0.369], ["N", 1.0, 0.3333, 0.369], ["H", 0.3333, 1.0, 0.3469], ["H", 0.1667, 0.1667, 0.3469], ["H", 0.3333, 0.5, 0.3469], ["H", 0.5, 0.8333, 0.3469], ["H", 0.6667, 0.6667, 0.3469], ["H", 0.6667, 0.1667, 0.3469], ["H", 0.8333, 0.5, 0.3469], ["H", 0.0, 0.8333, 0.3469], ["H", 1.0, 0.3333, 0.3469], ["Ga", 0.9968, 0.4986, 0.0076], ["Ga", 0.1701, 0.8354, 0.0079], ["Ga", 0.9982, 0.998, 0.0016], ["Ga", 0.1761, 0.3436, 0.0017], ["Ga", 0.3388, 0.6705, 0.9983], ["Ga", 0.328, 0.1688, 0.9976], ["Ga", 0.5056, 0.498, 0.998], ["Ga", 0.6661, 0.8323, 0.9983], ["Ga", 0.5063, 0.0038, 0.9995], ["Ga", 0.6763, 0.3347, 0.9987], ["Ga", 0.8371, 0.6664, 0.998], ["Ga", 0.8472, 0.1681, 0.0006], ["N", 0.1679, 0.6659, 0.0141], ["N", 0.3373, 0.0039, 0.013], ["N", 0.1652, 0.1697, 0.0144], ["N", 0.3445, 0.5086, 0.014], ["N", 0.5008, 0.8361, 0.0136], ["N", 0.5031, 0.328, 0.0123], ["N", 0.672, 0.6676, 0.0127], ["N", 0.8311, 0.9957, 0.0147], ["N", 0.6751, 0.167, 0.0134], ["N", 0.8339, 0.5034, 0.0155], ["N", 0.0018, 0.8317, 0.0148], ["N", 0.0062, 0.338, 0.0155], ["Ga", 0.1686, 0.6662, 0.0578], ["Ga", 0.3366, 0.0035, 0.0567], ["Ga", 0.1669, 0.1669, 0.0563], ["Ga", 0.3361, 0.5018, 0.056], ["Ga", 0.5009, 0.8339, 0.0557], ["Ga", 0.5005, 0.333, 0.0551], ["Ga", 0.6669, 0.6669, 0.0552], ["Ga", 0.8318, 0.9986, 0.0564], ["Ga", 0.6681, 0.1671, 0.0557], ["Ga", 0.8311, 0.5005, 0.0574], ["Ga", 0.9977, 0.8325, 0.0573], ["Ga", 0.0004, 0.3318, 0.0577], ["N", 0.0, 0.5, 0.0701], ["N", 0.1667, 0.8333, 0.0701], ["N", 0.0, 0.0, 0.0701], ["N", 0.1667, 0.3333, 0.0701], ["N", 0.3333, 0.6667, 0.0701], ["N", 0.3333, 0.1667, 0.0701], ["N", 0.5, 0.5, 0.0701], ["N", 0.6667, 0.8333, 0.0701], ["N", 0.5, 0.0, 0.0701], ["N", 0.6667, 0.3333, 0.0701], ["N", 0.8333, 0.6667, 0.0701], ["N", 0.8333, 0.1667, 0.0701], ["Ga", 0.0, 0.5, 0.1126], ["Ga", 0.1667, 0.8333, 0.1126], ["Ga", 0.0, 0.0, 0.1126], ["Ga", 0.1667, 0.3333, 0.1126], ["Ga", 0.3333, 0.6667, 0.1126], ["Ga", 0.3333, 0.1667, 0.1126], ["Ga", 0.5, 0.5, 0.1126], ["Ga", 0.6667, 0.8333, 0.1126], ["Ga", 0.5, 0.0, 0.1126], ["Ga", 0.6667, 0.3333, 0.1126], ["Ga", 0.8333, 0.6667, 0.1126], ["Ga", 0.8333, 0.1667, 0.1126], ["N", 0.1667, 0.6667, 0.1264], ["N", 0.3333, 1.0, 0.1264], ["N", 0.1667, 0.1667, 0.1264], ["N", 0.3333, 0.5, 0.1264], ["N", 0.5, 0.8333, 0.1264], ["N", 0.5, 0.3333, 0.1264], ["N", 0.6667, 0.6667, 0.1264], ["N", 0.8333, 1.0, 0.1264], ["N", 0.6667, 0.1667, 0.1264], ["N", 0.8333, 0.5, 0.1264], ["N", 0.0, 0.8333, 0.1264], ["N", 1.0, 0.3333, 0.1264], ["Ga", 0.1667, 0.6667, 0.1688], ["Ga", 0.3333, 1.0, 0.1688], ["Ga", 0.1667, 0.1667, 0.1688], ["Ga", 0.3333, 0.5, 0.1688], ["Ga", 0.5, 0.8333, 0.1688], ["Ga", 0.5, 0.3333, 0.1688], ["Ga", 0.6667, 0.6667, 0.1688], ["Ga", 0.8333, 1.0, 0.1688], ["Ga", 0.6667, 0.1667, 0.1688], ["Ga", 0.8333, 0.5, 0.1688], ["Ga", 0.0, 0.8333, 0.1688], ["Ga", 1.0, 0.3333, 0.1688], ["N", 0.0, 0.5, 0.1827], ["N", 0.1667, 0.8333, 0.1827], ["N", 0.0, 0.0, 0.1827], ["N", 0.1667, 0.3333, 0.1827], ["N", 0.3333, 0.6667, 0.1827], ["N", 0.3333, 0.1667, 0.1827], ["N", 0.5, 0.5, 0.1827], ["N", 0.6667, 0.8333, 0.1827], ["N", 0.5, 0.0, 0.1827], ["N", 0.6667, 0.3333, 0.1827], ["N", 0.8333, 0.6667, 0.1827], ["N", 0.8333, 0.1667, 0.1827], ["Ga", 0.0, 0.5, 0.2251], ["Ga", 0.1667, 0.8333, 0.2251], ["Ga", 0.0, 0.0, 0.2251], ["Ga", 0.1667, 0.3333, 0.2251], ["Ga", 0.3333, 0.6667, 0.2251], ["Ga", 0.3333, 0.1667, 0.2251], ["Ga", 0.5, 0.5, 0.2251], ["Ga", 0.6667, 0.8333, 0.2251], ["Ga", 0.5, 0.0, 0.2251], ["Ga", 0.6667, 0.3333, 0.2251], ["Ga", 0.8333, 0.6667, 0.2251], ["Ga", 0.8333, 0.1667, 0.2251], ["N", 0.1667, 0.6667, 0.239], ["N", 0.3333, 1.0, 0.239], ["N", 0.1667, 0.1667, 0.239], ["N", 0.3333, 0.5, 0.239], ["N", 0.5, 0.8333, 0.239], ["N", 0.5, 0.3333, 0.239], ["N", 0.6667, 0.6667, 0.239], ["N", 0.8333, 1.0, 0.239], ["N", 0.6667, 0.1667, 0.239], ["N", 0.8333, 0.5, 0.239], ["N", 0.0, 0.8333, 0.239], ["N", 1.0, 0.3333, 0.239], ["H", 0.3333, 1.0, 0.2611], ["H", 0.1667, 0.1667, 0.2611], ["H", 0.3333, 0.5, 0.2611], ["H", 0.5, 0.8333, 0.2611], ["H", 0.6667, 0.6667, 0.2611], ["H", 0.6667, 0.1667, 0.2611], ["H", 0.8333, 0.5, 0.2611], ["H", 0.0, 0.8333, 0.2611], ["H", 1.0, 0.3333, 0.2611], ["Tb", 0.3568, 0.4064, 0.6748], ["Tb", 0.8314, 0.9625, 0.8764], ["O", 0.4038, 0.8948, 0.8332], ["O", 0.7549, 0.3508, 0.963], ["O", 0.9321, 0.5322, 0.7691], ["O", 0.6818, 0.8072, 0.644], ["Tb", 0.3887, 0.8981, 0.736], ["O", 0.5292, 0.6357, 0.8083], ["O", 0.8553, 0.1564, 0.8588], ["O", 0.8575, 0.6882, 0.9033], ["La", 0.612, 0.0685, 0.8632], ["O", 0.4948, 0.9692, 0.651], ["O", 0.8352, 0.6737, 0.6501], ["Tb", 0.1807, 0.2248, 0.7378], ["O", 0.6318, 0.8122, 0.9592], ["Tb", 0.0861, 0.1731, 0.9402], ["O", 0.7989, 0.921, 0.7914], ["O", 0.3304, 0.6391, 0.6471], ["O", 0.1969, 0.8774, 0.7146], ["Tb", 0.0067, 0.7425, 0.738], ["Tb", 0.8301, 0.8344, 0.6771], ["O", 0.9187, 0.8687, 0.8469], ["Tb", 0.7625, 0.3691, 0.8018], ["Tb", 0.4208, 0.6035, 0.7364], ["Tb", 0.5631, 0.8494, 0.8041], ["O", 0.0016, 0.2131, 0.7668], ["O", 0.731, 0.5429, 0.8131], ["Tb", 0.425, 0.0702, 0.8056], ["O", 0.9864, 0.7959, 0.7835], ["O", 0.5179, 0.0271, 0.959], ["O", 0.8791, 0.2143, 0.7101], ["O", 0.633, 0.2563, 0.9097], ["O", 0.1702, 0.3351, 0.6481], ["Tb", 0.5595, 0.3511, 0.8729], ["O", 0.3535, 0.7291, 0.7069], ["O", 0.5144, 0.6008, 0.6937], ["O", 0.0321, 0.0575, 0.7084], ["O", 0.9006, 0.1772, 0.9623], ["La", 0.0113, 0.4189, 0.8659], ["O", 0.6991, 0.9927, 0.9092], ["O", 0.2794, 0.1443, 0.9593], ["O", 0.0213, 0.4941, 0.9162], ["O", 0.5213, 0.483, 0.9592], ["Tb", 0.4836, 0.8413, 0.9295], ["La", 0.6651, 0.156, 0.6807], ["O", 0.0111, 0.5932, 0.7059], ["Tb", 0.0102, 0.8501, 0.9302], ["O", 0.0765, 0.1755, 0.8272], ["Tb", 0.4943, 0.4148, 0.8012], ["Tb", 0.5492, 0.3189, 0.7327], ["O", 0.439, 0.9558, 0.8955], ["O", 0.0094, 0.5068, 0.6488], ["O", 0.732, 0.3785, 0.7093], ["Tb", 0.0512, 0.9714, 0.8121], ["Tb", 0.2444, 0.8744, 0.8676], ["O", 0.3763, 0.3824, 0.8431], ["Tb", 0.8452, 0.6488, 0.8557], ["La", 0.6356, 0.6451, 0.9286], ["O", 0.2129, 0.4034, 0.7126], ["Tb", 0.5164, 0.7881, 0.6712], ["O", 0.9613, 0.371, 0.8138], ["Tb", 0.9949, 0.1889, 0.6733], ["La", 0.1425, 0.6682, 0.8014], ["O", 0.3644, 0.2112, 0.8936], ["Tb", 0.7271, 0.1614, 0.9387], ["Tb", 0.1828, 0.679, 0.6738], ["O", 0.5672, 0.2446, 0.8354], ["O", 0.0665, 0.6846, 0.8487], ["Tb", 0.2204, 0.5123, 0.9287], ["O", 0.9846, 0.9725, 0.963], ["O", 0.2326, 0.5436, 0.8382], ["O", 0.5102, 0.1024, 0.7204], ["O", 0.5425, 0.8242, 0.7555], ["O", 0.2044, 0.8918, 0.9151], ["O", 0.4237, 0.6463, 0.9054], ["Tb", 0.3929, 0.0965, 0.9269], ["O", 0.8095, 0.443, 0.8712], ["O", 0.8293, 0.1616, 0.6466], ["Tb", 0.4569, 0.6131, 0.8565], ["O", 0.2412, 0.0304, 0.8373], ["O", 0.5617, 0.5206, 0.7565], ["O", 0.2926, 0.8851, 0.7778], ["O", 0.6248, 0.854, 0.8518], ["Tb", 0.1887, 0.3844, 0.8035], ["Tb", 0.8347, 0.5015, 0.6715], ["O", 0.5615, 0.2716, 0.7782], ["O", 0.0036, 0.0044, 0.6505], ["O", 0.1918, 0.3728, 0.9628], ["O", 0.657, 0.0908, 0.8046], ["O", 0.3528, 0.2557, 0.7085], ["O", 0.8342, 0.7796, 0.7298], ["O", 0.7113, 0.9366, 0.695], ["O", 0.1472, 0.3273, 0.8988], ["O", 0.3159, 0.6913, 0.9598], ["O", 0.2234, 0.5432, 0.7695], ["La", 0.0034, 0.4173, 0.7363], ["O", 0.3553, 0.2247, 0.6477], ["Tb", 0.8747, 0.1404, 0.8094], ["Tb", 0.2006, 0.2045, 0.8682], ["Tb", 0.7477, 0.7015, 0.7783], ["O", 0.6153, 0.5702, 0.8767], ["O", 0.673, 0.3271, 0.6478], ["O", 0.1721, 0.839, 0.649], ["Tb", 0.8307, 0.487, 0.9234], ["La", 0.2268, 0.035, 0.6777], ["La", 0.8095, 0.9999, 0.7382], ["O", 0.0273, 0.0296, 0.902], ["O", 0.2924, 0.2831, 0.7794], ["O", 0.8593, 0.6586, 0.9589]]}, "structure_after_r2scan": {"lattice_angstrom": [[9.567, 5.524, 0.0], [-9.567, 5.524, 0.0], [0.0, 0.0, 46.149]], "sites_fractional": [["Ga", 0.001, 0.4999, 0.6087], ["Ga", 0.1673, 0.837, 0.6089], ["Ga", 0.9988, 0.9999, 0.61], ["Ga", 0.1608, 0.3293, 0.6079], ["Ga", 0.3302, 0.6623, 0.6083], ["Ga", 0.3351, 0.1763, 0.6092], ["Ga", 0.5025, 0.5003, 0.5991], ["Ga", 0.6682, 0.8323, 0.606], ["Ga", 0.4966, 0.9952, 0.6104], ["Ga", 0.6667, 0.3293, 0.6079], ["Ga", 0.8341, 0.6674, 0.6089], ["Ga", 0.8303, 0.1658, 0.6075], ["N", 0.1673, 0.6689, 0.5944], ["N", 0.335, 0.0061, 0.5956], ["N", 0.164, 0.1647, 0.5943], ["N", 0.3316, 0.496, 0.5937], ["N", 0.4977, 0.8298, 0.5943], ["N", 0.5032, 0.3336, 0.5929], ["N", 0.67, 0.6657, 0.5923], ["N", 0.8347, 0.0003, 0.5939], ["N", 0.6615, 0.1611, 0.594], ["N", 0.8332, 0.5001, 0.5946], ["N", 0.999, 0.8343, 0.5948], ["N", 0.9981, 0.3339, 0.5936], ["Ga", 0.1662, 0.6672, 0.5523], ["Ga", 0.3341, 0.0009, 0.5529], ["Ga", 0.1658, 0.1657, 0.5523], ["Ga", 0.3309, 0.4995, 0.5509], ["Ga", 0.4994, 0.8336, 0.5522], ["Ga", 0.5004, 0.3308, 0.5507], ["Ga", 0.6695, 0.6684, 0.5503], ["Ga", 0.8348, 0.001, 0.552], ["Ga", 0.6655, 0.165, 0.5521], ["Ga", 0.8336, 0.5003, 0.5524], ["Ga", 0.0002, 0.8341, 0.5525], ["Ga", 0.9993, 0.3336, 0.5519], ["N", 0.0, 0.5, 0.5378], ["N", 0.1667, 0.8333, 0.5378], ["N", 0.0, 0.0, 0.5378], ["N", 0.1667, 0.3333, 0.5378], ["N", 0.3333, 0.6667, 0.5378], ["N", 0.3333, 0.1667, 0.5378], ["N", 0.5, 0.5, 0.5378], ["N", 0.6667, 0.8333, 0.5378], ["N", 0.5, 0.0, 0.5378], ["N", 0.6667, 0.3333, 0.5378], ["N", 0.8333, 0.6667, 0.5378], ["N", 0.8333, 0.1667, 0.5378], ["Ga", 0.0, 0.5, 0.4954], ["Ga", 0.1667, 0.8333, 0.4954], ["Ga", 0.0, 0.0, 0.4954], ["Ga", 0.1667, 0.3333, 0.4954], ["Ga", 0.3333, 0.6667, 0.4954], ["Ga", 0.3333, 0.1667, 0.4954], ["Ga", 0.5, 0.5, 0.4954], ["Ga", 0.6667, 0.8333, 0.4954], ["Ga", 0.5, 0.0, 0.4954], ["Ga", 0.6667, 0.3333, 0.4954], ["Ga", 0.8333, 0.6667, 0.4954], ["Ga", 0.8333, 0.1667, 0.4954], ["N", 0.1667, 0.6667, 0.4816], ["N", 0.3333, 1.0, 0.4816], ["N", 0.1667, 0.1667, 0.4816], ["N", 0.3333, 0.5, 0.4816], ["N", 0.5, 0.8333, 0.4816], ["N", 0.5, 0.3333, 0.4816], ["N", 0.6667, 0.6667, 0.4816], ["N", 0.8333, 1.0, 0.4816], ["N", 0.6667, 0.1667, 0.4816], ["N", 0.8333, 0.5, 0.4816], ["N", 0.0, 0.8333, 0.4816], ["N", 1.0, 0.3333, 0.4816], ["Ga", 0.1667, 0.6667, 0.4391], ["Ga", 0.3333, 1.0, 0.4391], ["Ga", 0.1667, 0.1667, 0.4391], ["Ga", 0.3333, 0.5, 0.4391], ["Ga", 0.5, 0.8333, 0.4391], ["Ga", 0.5, 0.3333, 0.4391], ["Ga", 0.6667, 0.6667, 0.4391], ["Ga", 0.8333, 1.0, 0.4391], ["Ga", 0.6667, 0.1667, 0.4391], ["Ga", 0.8333, 0.5, 0.4391], ["Ga", 0.0, 0.8333, 0.4391], ["Ga", 1.0, 0.3333, 0.4391], ["N", 0.0, 0.5, 0.4253], ["N", 0.1667, 0.8333, 0.4253], ["N", 0.0, 0.0, 0.4253], ["N", 0.1667, 0.3333, 0.4253], ["N", 0.3333, 0.6667, 0.4253], ["N", 0.3333, 0.1667, 0.4253], ["N", 0.5, 0.5, 0.4253], ["N", 0.6667, 0.8333, 0.4253], ["N", 0.5, 0.0, 0.4253], ["N", 0.6667, 0.3333, 0.4253], ["N", 0.8333, 0.6667, 0.4253], ["N", 0.8333, 0.1667, 0.4253], ["Ga", 0.0, 0.5, 0.3829], ["Ga", 0.1667, 0.8333, 0.3829], ["Ga", 0.0, 0.0, 0.3829], ["Ga", 0.1667, 0.3333, 0.3829], ["Ga", 0.3333, 0.6667, 0.3829], ["Ga", 0.3333, 0.1667, 0.3829], ["Ga", 0.5, 0.5, 0.3829], ["Ga", 0.6667, 0.8333, 0.3829], ["Ga", 0.5, 0.0, 0.3829], ["Ga", 0.6667, 0.3333, 0.3829], ["Ga", 0.8333, 0.6667, 0.3829], ["Ga", 0.8333, 0.1667, 0.3829], ["N", 0.1667, 0.6667, 0.369], ["N", 0.3333, 1.0, 0.369], ["N", 0.1667, 0.1667, 0.369], ["N", 0.3333, 0.5, 0.369], ["N", 0.5, 0.8333, 0.369], ["N", 0.5, 0.3333, 0.369], ["N", 0.6667, 0.6667, 0.369], ["N", 0.8333, 1.0, 0.369], ["N", 0.6667, 0.1667, 0.369], ["N", 0.8333, 0.5, 0.369], ["N", 0.0, 0.8333, 0.369], ["N", 1.0, 0.3333, 0.369], ["H", 0.3333, 1.0, 0.3469], ["H", 0.1667, 0.1667, 0.3469], ["H", 0.3333, 0.5, 0.3469], ["H", 0.5, 0.8333, 0.3469], ["H", 0.6667, 0.6667, 0.3469], ["H", 0.6667, 0.1667, 0.3469], ["H", 0.8333, 0.5, 0.3469], ["H", 0.0, 0.8333, 0.3469], ["H", 1.0, 0.3333, 0.3469], ["Ga", 0.9946, 0.498, 0.0071], ["Ga", 0.1681, 0.8342, 0.0072], ["Ga", 0.9957, 0.9977, 0.0017], ["Ga", 0.1743, 0.3445, 0.0014], ["Ga", 0.3357, 0.6703, 0.9983], ["Ga", 0.3249, 0.168, 0.9977], ["Ga", 0.5046, 0.4973, 0.9973], ["Ga", 0.6628, 0.8311, 0.9978], ["Ga", 0.5041, 0.0041, 0.9992], ["Ga", 0.6726, 0.3338, 0.9985], ["Ga", 0.8349, 0.6658, 0.9978], ["Ga", 0.844, 0.1674, 0.0001], ["N", 0.1654, 0.665, 0.0146], ["N", 0.335, 0.0034, 0.013], ["N", 0.1629, 0.1701, 0.0144], ["N", 0.3437, 0.5088, 0.0137], ["N", 0.4984, 0.8361, 0.0135], ["N", 0.5002, 0.3275, 0.0123], ["N", 0.6699, 0.6672, 0.0125], ["N", 0.828, 0.9953, 0.0145], ["N", 0.6731, 0.167, 0.0133], ["N", 0.8315, 0.5021, 0.0152], ["N", 0.0002, 0.8315, 0.0146], ["N", 0.0039, 0.3373, 0.0153], ["Ga", 0.1682, 0.6662, 0.0577], ["Ga", 0.3362, 0.0032, 0.0564], ["Ga", 0.1666, 0.1672, 0.0562], ["Ga", 0.3362, 0.5019, 0.0557], ["Ga", 0.5007, 0.834, 0.0555], ["Ga", 0.5001, 0.3329, 0.055], ["Ga", 0.6666, 0.6669, 0.0549], ["Ga", 0.8312, 0.9985, 0.0562], ["Ga", 0.6678, 0.1669, 0.0555], ["Ga", 0.8309, 0.5004, 0.0571], ["Ga", 0.9977, 0.8325, 0.057], ["Ga", 0.0002, 0.3318, 0.0574], ["N", 0.0, 0.5, 0.0701], ["N", 0.1667, 0.8333, 0.0701], ["N", 0.0, 0.0, 0.0701], ["N", 0.1667, 0.3333, 0.0701], ["N", 0.3333, 0.6667, 0.0701], ["N", 0.3333, 0.1667, 0.0701], ["N", 0.5, 0.5, 0.0701], ["N", 0.6667, 0.8333, 0.0701], ["N", 0.5, 0.0, 0.0701], ["N", 0.6667, 0.3333, 0.0701], ["N", 0.8333, 0.6667, 0.0701], ["N", 0.8333, 0.1667, 0.0701], ["Ga", 0.0, 0.5, 0.1126], ["Ga", 0.1667, 0.8333, 0.1126], ["Ga", 0.0, 0.0, 0.1126], ["Ga", 0.1667, 0.3333, 0.1126], ["Ga", 0.3333, 0.6667, 0.1126], ["Ga", 0.3333, 0.1667, 0.1126], ["Ga", 0.5, 0.5, 0.1126], ["Ga", 0.6667, 0.8333, 0.1126], ["Ga", 0.5, 0.0, 0.1126], ["Ga", 0.6667, 0.3333, 0.1126], ["Ga", 0.8333, 0.6667, 0.1126], ["Ga", 0.8333, 0.1667, 0.1126], ["N", 0.1667, 0.6667, 0.1264], ["N", 0.3333, 1.0, 0.1264], ["N", 0.1667, 0.1667, 0.1264], ["N", 0.3333, 0.5, 0.1264], ["N", 0.5, 0.8333, 0.1264], ["N", 0.5, 0.3333, 0.1264], ["N", 0.6667, 0.6667, 0.1264], ["N", 0.8333, 1.0, 0.1264], ["N", 0.6667, 0.1667, 0.1264], ["N", 0.8333, 0.5, 0.1264], ["N", 0.0, 0.8333, 0.1264], ["N", 1.0, 0.3333, 0.1264], ["Ga", 0.1667, 0.6667, 0.1688], ["Ga", 0.3333, 1.0, 0.1688], ["Ga", 0.1667, 0.1667, 0.1688], ["Ga", 0.3333, 0.5, 0.1688], ["Ga", 0.5, 0.8333, 0.1688], ["Ga", 0.5, 0.3333, 0.1688], ["Ga", 0.6667, 0.6667, 0.1688], ["Ga", 0.8333, 1.0, 0.1688], ["Ga", 0.6667, 0.1667, 0.1688], ["Ga", 0.8333, 0.5, 0.1688], ["Ga", 0.0, 0.8333, 0.1688], ["Ga", 1.0, 0.3333, 0.1688], ["N", 0.0, 0.5, 0.1827], ["N", 0.1667, 0.8333, 0.1827], ["N", 0.0, 0.0, 0.1827], ["N", 0.1667, 0.3333, 0.1827], ["N", 0.3333, 0.6667, 0.1827], ["N", 0.3333, 0.1667, 0.1827], ["N", 0.5, 0.5, 0.1827], ["N", 0.6667, 0.8333, 0.1827], ["N", 0.5, 0.0, 0.1827], ["N", 0.6667, 0.3333, 0.1827], ["N", 0.8333, 0.6667, 0.1827], ["N", 0.8333, 0.1667, 0.1827], ["Ga", 0.0, 0.5, 0.2251], ["Ga", 0.1667, 0.8333, 0.2251], ["Ga", 0.0, 0.0, 0.2251], ["Ga", 0.1667, 0.3333, 0.2251], ["Ga", 0.3333, 0.6667, 0.2251], ["Ga", 0.3333, 0.1667, 0.2251], ["Ga", 0.5, 0.5, 0.2251], ["Ga", 0.6667, 0.8333, 0.2251], ["Ga", 0.5, 0.0, 0.2251], ["Ga", 0.6667, 0.3333, 0.2251], ["Ga", 0.8333, 0.6667, 0.2251], ["Ga", 0.8333, 0.1667, 0.2251], ["N", 0.1667, 0.6667, 0.239], ["N", 0.3333, 1.0, 0.239], ["N", 0.1667, 0.1667, 0.239], ["N", 0.3333, 0.5, 0.239], ["N", 0.5, 0.8333, 0.239], ["N", 0.5, 0.3333, 0.239], ["N", 0.6667, 0.6667, 0.239], ["N", 0.8333, 1.0, 0.239], ["N", 0.6667, 0.1667, 0.239], ["N", 0.8333, 0.5, 0.239], ["N", 0.0, 0.8333, 0.239], ["N", 1.0, 0.3333, 0.239], ["H", 0.3333, 1.0, 0.2611], ["H", 0.1667, 0.1667, 0.2611], ["H", 0.3333, 0.5, 0.2611], ["H", 0.5, 0.8333, 0.2611], ["H", 0.6667, 0.6667, 0.2611], ["H", 0.6667, 0.1667, 0.2611], ["H", 0.8333, 0.5, 0.2611], ["H", 0.0, 0.8333, 0.2611], ["H", 1.0, 0.3333, 0.2611], ["Tb", 0.3372, 0.4117, 0.6742], ["Tb", 0.8184, 0.9645, 0.8754], ["O", 0.378, 0.8887, 0.8314], ["O", 0.7416, 0.3469, 0.9622], ["O", 0.9178, 0.5349, 0.7688], ["O", 0.6695, 0.7955, 0.644], ["Tb", 0.3733, 0.9018, 0.7349], ["O", 0.5068, 0.6314, 0.8071], ["O", 0.8319, 0.1586, 0.8593], ["O", 0.832, 0.6921, 0.9026], ["La", 0.5896, 0.0632, 0.8624], ["O", 0.4899, 0.9675, 0.6501], ["O", 0.8282, 0.6702, 0.6491], ["Tb", 0.167, 0.2245, 0.739], ["O", 0.6204, 0.8086, 0.9591], ["Tb", 0.0818, 0.1739, 0.9405], ["O", 0.7715, 0.9179, 0.7903], ["O", 0.3204, 0.6346, 0.6476], ["O", 0.1798, 0.862, 0.7117], ["Tb", 0.9933, 0.7402, 0.7387], ["Tb", 0.8246, 0.8306, 0.6769], ["O", 0.9059, 0.8732, 0.8448], ["Tb", 0.7438, 0.3666, 0.8005], ["Tb", 0.4018, 0.604, 0.737], ["Tb", 0.5404, 0.8473, 0.803], ["O", 0.9857, 0.2063, 0.7681], ["O", 0.7112, 0.5402, 0.812], ["Tb", 0.3999, 0.0697, 0.8039], ["O", 0.962, 0.7974, 0.7833], ["O", 0.5128, 0.0284, 0.9588], ["O", 0.8621, 0.2062, 0.7112], ["O", 0.6154, 0.2465, 0.9082], ["O", 0.1505, 0.3295, 0.6472], ["Tb", 0.5451, 0.3498, 0.8726], ["O", 0.3422, 0.7304, 0.707], ["O", 0.5003, 0.5999, 0.6946], ["O", 0.0238, 0.0523, 0.7108], ["O", 0.8949, 0.1786, 0.9617], ["La", 0.9893, 0.4181, 0.8655], ["O", 0.68, 0.9828, 0.9087], ["O", 0.2712, 0.1424, 0.9597], ["O", 0.9996, 0.493, 0.9159], ["O", 0.5231, 0.4803, 0.9587], ["Tb", 0.4678, 0.8399, 0.9293], ["La", 0.6554, 0.1519, 0.6804], ["O", 0.9956, 0.5867, 0.7061], ["Tb", 0.9935, 0.848, 0.9298], ["O", 0.0498, 0.172, 0.8294], ["Tb", 0.4733, 0.4047, 0.8011], ["Tb", 0.5341, 0.3229, 0.7307], ["O", 0.418, 0.9469, 0.8945], ["O", 0.0027, 0.5123, 0.6482], ["O", 0.7202, 0.3679, 0.7094], ["Tb", 0.0456, 0.9832, 0.8098], ["Tb", 0.222, 0.8697, 0.8666], ["O", 0.3448, 0.3817, 0.8414], ["Tb", 0.8254, 0.6515, 0.8543], ["La", 0.6129, 0.6424, 0.9267], ["O", 0.1855, 0.3972, 0.7113], ["Tb", 0.5084, 0.7869, 0.6717], ["O", 0.9453, 0.3698, 0.8129], ["Tb", 0.9849, 0.1828, 0.6745], ["La", 0.1243, 0.6608, 0.8013], ["O", 0.3487, 0.2101, 0.8939], ["Tb", 0.7204, 0.1611, 0.9373], ["Tb", 0.1719, 0.6852, 0.6747], ["O", 0.5406, 0.2538, 0.8325], ["O", 0.0431, 0.6782, 0.8481], ["Tb", 0.1996, 0.5119, 0.9286], ["O", 0.975, 0.9728, 0.9633], ["O", 0.2108, 0.5441, 0.8379], ["O", 0.4646, 0.0992, 0.7132], ["O", 0.5255, 0.827, 0.7543], ["O", 0.1886, 0.8902, 0.9147], ["O", 0.4037, 0.6424, 0.9049], ["Tb", 0.3814, 0.0935, 0.9264], ["O", 0.7884, 0.4435, 0.8713], ["O", 0.8238, 0.1633, 0.6466], ["Tb", 0.4352, 0.6129, 0.8555], ["O", 0.2246, 0.03, 0.8375], ["O", 0.533, 0.5096, 0.7566], ["O", 0.2633, 0.8808, 0.7756], ["O", 0.6093, 0.8565, 0.8505], ["Tb", 0.1719, 0.3768, 0.8053], ["Tb", 0.8251, 0.4976, 0.6713], ["O", 0.5477, 0.2646, 0.7751], ["O", 0.9959, 0.0031, 0.6508], ["O", 0.187, 0.3764, 0.9627], ["O", 0.6337, 0.0919, 0.8051], ["O", 0.3354, 0.2646, 0.708], ["O", 0.8155, 0.7688, 0.7291], ["O", 0.7088, 0.9388, 0.6936], ["O", 0.1277, 0.327, 0.899], ["O", 0.3028, 0.691, 0.9605], ["O", 0.208, 0.5311, 0.7695], ["La", 0.9842, 0.4108, 0.7361], ["O", 0.348, 0.2328, 0.6472], ["Tb", 0.8521, 0.1361, 0.8095], ["Tb", 0.181, 0.2017, 0.869], ["Tb", 0.7265, 0.6982, 0.7783], ["O", 0.593, 0.5666, 0.8746], ["O", 0.6653, 0.3214, 0.6472], ["O", 0.1725, 0.8492, 0.6485], ["Tb", 0.8095, 0.487, 0.9234], ["La", 0.2387, 0.045, 0.6794], ["La", 0.8001, 0.9931, 0.7381], ["O", 0.0134, 0.0302, 0.9017], ["O", 0.2626, 0.2376, 0.783], ["O", 0.8595, 0.6575, 0.959]]}, "definitions": "The barrier for holes is the channel's valence edge less the insulator's, and that for electrons is the insulator's conduction edge less the channel's. By our own rule, the glass's valence edge passes over one filled level for every 20 anions, which in oxides usually puts it 0.2 to 0.7 eV under the highest, and with nitrogen can put it further. Its conduction edge passes over up to as many empty levels that are spread over fewer than ten atoms.", "run_times": ["r²SCAN and HSE06 on the channel's crystal in our DFT code (4 atoms): 11 s on 16 vCPUs (Intel Xeon).", "melt, quench and vibrations of the glass with PET-MAD, 6 runs (100 atoms): 1,936 to 3,171 s each on 4 vCPUs (AMD EPYC).", "r²SCAN relaxation of the glass in our DFT code, 6 runs (100 atoms): 165 to 871 s each on 16 vCPUs (AMD EPYC, Intel Xeon).", "levels of the glass in our DFT code, once with HSE06 and twice with dielectric-dependent PBE0, 6 runs (100 atoms): 283 to 722 s each on 16 vCPUs (AMD EPYC, Intel Xeon).", "melt and quench of the insulator on the channel with PET-MAD, 10 runs (277 atoms): 1,294 to 1,531 s each on 16 vCPUs (AMD EPYC).", "r²SCAN relaxation of the stack in our DFT code, 10 runs (367 atoms): 445 to 1,188 s each on 16 vCPUs (AMD EPYC, Intel Xeon)."]}